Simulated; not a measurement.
{"formula": "Ge4Sb2Te7", "space_group": "R-3m", "property": "refractive index and optical absorption", "method": {"name": "r²SCAN with spin–orbit coupling, by independent particles, with the shift that would give HSE06's gap without the coupling, and without excitons, local fields or phonons", "program": "dft"}, "notes": ["Optical spectrum by independent particles, in the DFT code with r²SCAN and spin–orbit coupling, on the structure that r²SCAN+rVV10 relaxed, without excitons, local fields or phonons. Each transition is smeared by 0.1 eV, which limits how well an onset is placed.", "The remaining notes are on the crystal's structure and ground state.", "The ground state's two gaps alone don't show whether spin–orbit coupling has inverted the bands.", "Without spin–orbit coupling, a narrow gap in r²SCAN+rVV10 of a compound of Sb, Te, Hg or Tl can be too wide as well as too narrow.", "With spin–orbit coupling a gap in r²SCAN+rVV10 is usually too narrow, unless the bands are inverted, so it needn't be nearer the real one than the gap without."], "caution": "Some of these results are doubtful; see the notes after them.", "values": {"refractive_index_at_589_nm": null, "onset_of_direct_absorption_at_1_per_μm_eV": null}, "structure": {"cell": {"a": 4.23, "c": 72.338}, "sites": [["Ge", "6c", 0, 0, 0.0708], ["Ge", "6c", 0, 0, 0.3098], ["Sb", "6c", 0, 0, 0.4553], ["Te", "3a", 0, 0, 0], ["Te", "6c", 0, 0, 0.1456], ["Te", "6c", 0, 0, 0.2394], ["Te", "6c", 0, 0, 0.3804]], "relaxed_in": "r²SCAN+rVV10", "starting_structure": "a calculated one, made by putting other elements into a structure from the Materials Project or the Crystallography Open Database and relaxing it with the learned potential PET-OMat"}, "ground_state": {"method": "r²SCAN+rVV10", "program": "dft", "energy_above_hull_meV_per_atom": 27, "magnetic_order": "none"}, "notes_on_the_results": {"notes": ["Since the unshifted direct gap with the coupling is so narrow, none of the figures in these notes is given as a value.", "Every transition is moved up by 0.27 eV, which without the coupling would make the least direct gap 0.54 eV, as in HSE06. The coupling narrows r²SCAN's least direct gap by 0.20 eV, to 0.07 eV, which the shift makes 0.34 eV. It narrows r²SCAN's band gap by 0.20 eV, and the same change turns the 0.54 eV in HSE06 into 0.34 eV.", "Averaged over polarisations, absorption reaches 1 per μm (10⁴ cm⁻¹) at 0.34 eV, which is at the band gap of 0.34 eV, and 10 per μm at 0.89 eV. At 589 nm (2.10 eV) it is 154 per μm.", "Some polarisation reaches 1 per μm at 0.34 eV, and at 0.83 eV all of them do, a spread of 0.49 eV. By axis, it is first reached at 0.34 eV across c and 0.83 eV along c.", "Up to 7 eV, the mean ε₂ has a peak of 90 at 1.7 eV.", "With the ions held, the mean permittivity is 61.20 in the static limit, for a long-wave index of 7.82 and a birefringence of 1.455. At 589 nm the mean refractive index is 4.43 (4.23 across c and 4.85 along c), with a birefringence of 0.628. That photon's energy lies above the direct gap, so the index there is the real part of a complex one, and can change fast with the wavelength. The mean index doesn't rise from 656 nm to 486, where it is 6.20 and 2.70, so it has no Abbe number.", "Sunlight (AM1.5G) offers 68.0 mA/cm² above the band gap of 0.34 eV, of which a film 500 nm thick on a mirror, with no reflection at its front, absorbs 67.3. With only the radiative loss of a perfect absorber with that gap, the film's efficiency would be 6.8%.", "Without the coupling, by the same functional and shift, absorption would reach 1 per μm at 0.54 eV, which is at its band gap of 0.54 eV; the spread between polarisations would be 0.34 eV; at 589 nm the absorption would be 154 per μm and the index 4.55; the film's efficiency would be 16.5%.", "Local fields would lower the index and the absorption most for light polarised perpendicular to its layers. The shift exceeds the unshifted direct gap with the coupling, so the strength of the absorption near the edge is uncertain. With the coupling the unshifted direct gap is under 0.15 eV. In this sum one k-point at so narrow a gap stands for its whole cell of the mesh, or is missed, so the absorption near the edge and the permittivity can be out several times over."], "on_the_method": {"known_error": "Our tests don't cover a spectrum that fails its checks."}}, "run_times": {"this_property": ["r²SCAN single point, 2 runs (13 atoms): 7 s (49 k-points) and 11 s (121 k-points) on 4 vCPUs (AMD EPYC).", "r²SCAN single point with band energies (13 atoms, 64 k-points, bands at 58 k-points): 9 s on 16 vCPUs (AMD EPYC).", "r²SCAN single point with band energies, 2 runs (13 atoms, 64 k-points): 22 s (bands at 3 k-points) and 49 s (bands at 37 k-points) on 4 vCPUs (Intel Xeon).", "HSE06 single point with band energies, 2 runs (13 atoms, 49 k-points): 45 s (bands at 3 k-points) and 48 s (bands at 6 k-points) on 16 vCPUs (AMD EPYC).", "r²SCAN+SOC single point with band energies (13 atoms, 49 k-points, with a search for the band edges over many further k-points): 22 s on 16 vCPUs (AMD EPYC).", "r²SCAN+SOC ground state and band symmetries (13 atoms, 6×6×6 k-mesh): 1.7 min on 16 vCPUs (AMD EPYC).", "r²SCAN+SOC single point with independent-particle optics (13 atoms, 64 k-points, 1,728-point k-mesh for the optics, 134 empty bands): 54 min on 16 vCPUs (AMD EPYC).", "r²SCAN single point with independent-particle optics (13 atoms, 64 k-points, 1,728-point k-mesh for the optics, 67 empty bands): 2.1 min on 16 vCPUs (AMD EPYC).", "r²SCAN single point with independent-particle optics (13 atoms, 100 k-points, 67 empty bands): 33 min on 4 vCPUs (Intel Xeon).", "Together these used 18 vCPU-hours."]}}